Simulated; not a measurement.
{"material": "amorphous SiO₂/largely crystalline HfO₂ with an oxide layer of 75% Na and 25% In", "family": "dipole layers between amorphous silica and largely crystalline hafnia", "design": {"dopant": "In", "codopant": "Na", "share": 75}, "added_cations_1e14_per_cm2": {"In": 1.81, "Na": 5.44}, "method": "Learned potentials made this structure. NEP89 quenched the two films, and PET-MAD relaxed them, and then, with every mass set to 25 u, melted the middle of the stack at 5000 K, held it at 3200 K for 4.5 ps, cooled it to 1400 K in 9 ps and then to 100 K, and relaxed it. r²SCAN at 500 eV (PAW, Γ point, dipole correction) then relaxed it for up to 12 steps, towards 0.12 eV/Å. Atoms tagged 0 stayed where the potentials put them, and those tagged 2 moved as one body. The undoped stacks' and crystalline oxides' values were calculated beforehand in the DFT code, with the same PAW files. A threshold shift is the vacuum step of a blank, which is the same stack with a layer of HfO₂, less this stack's.", "check_against_measurements": "This method missed its check: for six elements, differences between mean shifts were 0.32 V off, where 0.25 was allowed and predicting no change gives 0.44. That supports a large change's direction, and not its size. The other quantities are unchecked. No measured shift was compared for In. No measured shift was compared for Na.", "limits": "There is no silicon channel, gate metal or fixed charge, and the layer was put at the interface by hand. The potentials have no explicit long-range electrostatics. PET-MAD's energies favour large dipoles more than r²SCAN's do, so it probably exaggerates differences between layers. The slab's free faces can set its gap. The melt's height is fixed by an assumed volume for each oxide, which the added thickness mostly repeats.", "note": "This is one small glass. Its step scatters from glass to glass by 0.6 to 1.2 V, depending on the layer, so only the mean of many is a prediction. A state's shares are as the DFT code divides it among the atoms, and another division would give other shares.", "zero_of_the_shifts": "The blank only adds HfO₂ to HfO₂, which should shift nothing, yet its vacuum step lies 0.26 ± 0.05 V from that of the stack with no layer, for an unknown cause. So the zero of these shifts is unsure by about that much, and those from the blank were mostly more negative than the measured ones.", "threshold_shift_of_all_cells_V": {"mean": -1.382, "standard_error": 0.087, "cells": 126, "mean_from_the_stack_with_no_layer": -1.115}, "r2SCAN": {"vacuum_step_hafnia_less_silica_eV": 0.893, "slab_gap_eV": 3.118, "highest_filled_state_shares": {"Si": 0.0, "O": 0.95, "Hf": 0.04, "Na": 0.0, "In": 0.0}, "lowest_empty_state_shares": {"Si": 0.16, "O": 0.63, "Hf": 0.02, "Na": 0.12, "In": 0.07}, "threshold_shift_V": -1.744, "largest_force_left_eV_per_angstrom": 0.093, "dopants": {"In": {"effective_coordination_number": 4.27, "oxygen_bond_angstrom": 2.099, "share_of_its_oxygens_on_Si": 0.1, "share_of_its_oxygens_on_Hf": 0.8}, "Na": {"effective_coordination_number": 3.95, "oxygen_bond_angstrom": 2.317, "share_of_its_oxygens_on_Si": 0.4, "share_of_its_oxygens_on_Hf": 0.6}}, "Si_O_Si_bridges": 46, "oxygens_on_one_Si": 4, "O_O_bonds": 0}, "structure_from_the_learned_potentials": {"cell_angstrom": [10.5, 10.5, 28.0], "elements": "Si O Si O O O O O O Si O O O O Si Si O Si O Si O O O O Si O Si Si O O Si O O Si Si Si O O O Si O Si O O O Si Si Si Si O O O O O O O O O O O Si Si O O Si O O Si O O O O O O O Hf Hf O O Hf O O O Hf O O Hf O Hf O O Hf O Hf O O Hf Hf O O Hf O O Hf O O O O Hf Hf Hf O O O O O Hf O Hf O O O O O O O O Hf Hf O O O Hf Hf Hf O O O O O O Hf Hf O Na O Na O In In Na O Na Na O O O Na", "tags": "00010100001101010001111001111001111101100101001000011001000111011110001111212111112121212121211111221211212122221112212222211211122122121222122211111111111111", "positions_angstrom": [[9.522, 5.212, 6.272], [1.116, 10.161, 7.483], [8.882, 2.516, 6.265], [2.441, 9.272, 11.362], [2.77, 6.05, 5.44], [8.254, 2.922, 12.297], [8.828, 3.955, 5.488], [6.67, 3.954, 8.838], [2.35, 8.626, 5.558], [1.227, 9.735, 5.893], [9.188, 7.738, 13.344], [0.922, 7.095, 12.254], [7.623, 1.512, 5.998], [4.321, 8.416, 9.778], [9.323, 7.994, 6.212], [3.368, 4.431, 9.011], [2.025, 3.406, 5.177], [4.542, 7.228, 8.723], [2.175, 1.933, 7.228], [3.572, 9.778, 10.263], [8.543, 1.124, 10.411], [0.926, 1.762, 9.531], [2.544, 2.009, 11.719], [5.944, 7.46, 7.904], [6.15, 8.318, 6.524], [4.811, 10.459, 11.061], [9.787, 6.876, 12.147], [10.283, 7.939, 9.337], [2.965, 0.218, 9.14], [8.635, 5.38, 7.64], [1.447, 2.0, 5.771], [7.208, 9.404, 10.285], [6.206, 2.284, 10.755], [6.207, 9.722, 11.524], [9.347, 3.941, 11.582], [1.547, 2.734, 10.739], [1.71, 0.561, 5.05], [4.264, 3.122, 9.311], [5.8, 8.412, 12.349], [3.375, 7.465, 6.008], [9.518, 6.581, 5.43], [7.515, 1.708, 11.527], [7.717, 8.217, 6.104], [4.266, 5.763, 9.382], [3.365, 7.484, 7.633], [2.111, 4.739, 6.154], [2.052, 7.658, 11.272], [8.258, 4.146, 8.615], [6.875, 0.624, 7.164], [3.033, 4.495, 7.449], [9.944, 7.774, 7.718], [6.931, 0.437, 12.387], [0.261, 3.2, 11.622], [5.924, 9.937, 6.617], [8.842, 2.826, 7.863], [9.871, 9.494, 9.677], [4.935, 7.755, 5.553], [0.576, 4.932, 6.652], [10.242, 9.147, 5.524], [1.365, 7.602, 9.747], [8.44, 10.23, 9.576], [5.789, 2.685, 9.24], [5.98, 1.523, 8.157], [9.455, 7.148, 10.527], [4.654, 7.328, 12.899], [8.923, 4.251, 10.062], [9.388, 5.316, 12.393], [1.67, 0.915, 8.38], [10.326, 1.927, 5.894], [8.086, 10.448, 8.01], [2.127, 4.158, 10.037], [3.432, 6.922, 11.813], [8.122, 3.705, 18.578], [8.381, 1.272, 19.306], [1.369, 4.735, 22.946], [1.396, 0.07, 17.72], [8.374, 6.18, 21.415], [1.192, 6.493, 15.696], [4.985, 8.889, 18.785], [10.07, 7.905, 18.766], [1.352, 3.701, 18.93], [1.406, 1.224, 19.342], [6.617, 2.345, 20.94], [9.997, 2.724, 18.738], [1.362, 2.292, 22.883], [3.981, 8.061, 14.162], [3.118, 3.588, 22.522], [1.436, 9.03, 19.146], [6.619, 3.595, 22.526], [10.489, 9.159, 17.119], [4.872, 9.986, 22.942], [3.126, 2.6, 18.8], [10.116, 7.587, 20.924], [3.214, 7.975, 18.816], [10.117, 4.272, 17.206], [8.356, 9.238, 15.57], [6.661, 7.814, 18.904], [9.92, 8.072, 15.375], [6.622, 10.314, 21.129], [8.375, 9.992, 22.94], [6.575, 2.314, 18.788], [3.122, 5.059, 21.13], [8.269, 9.004, 18.676], [4.856, 5.248, 17.651], [10.118, 10.314, 21.118], [3.377, 6.721, 17.161], [3.117, 2.338, 20.934], [9.544, 6.876, 17.062], [4.872, 0.929, 21.42], [10.122, 8.841, 22.508], [1.37, 0.926, 21.407], [10.11, 2.341, 20.928], [2.915, 1.39, 17.214], [6.507, 6.618, 17.315], [8.393, 6.443, 19.273], [8.37, 2.299, 22.892], [4.872, 6.177, 21.419], [4.947, 3.702, 18.918], [3.123, 8.84, 22.512], [6.632, 7.593, 20.933], [3.125, 7.586, 20.93], [3.124, 10.31, 21.122], [4.866, 4.738, 22.95], [6.682, 1.18, 17.15], [4.818, 6.407, 19.342], [1.371, 7.544, 22.878], [6.212, 4.157, 16.611], [1.389, 5.208, 17.418], [8.227, 5.289, 17.226], [8.381, 7.549, 22.89], [6.621, 5.065, 21.136], [3.136, 4.157, 17.152], [8.37, 0.933, 21.414], [1.371, 6.172, 21.411], [2.552, 7.936, 15.545], [4.865, 2.295, 22.896], [8.087, 5.516, 15.196], [4.877, 7.545, 22.888], [8.371, 4.743, 22.947], [10.12, 5.059, 21.126], [2.881, 9.219, 17.028], [6.627, 8.842, 22.518], [10.117, 3.589, 22.518], [1.373, 9.986, 22.933], [4.775, 0.016, 17.405], [5.236, 3.166, 13.79], [4.581, 2.512, 15.85], [1.28, 6.469, 19.007], [6.554, 4.454, 14.467], [8.444, 0.059, 17.218], [1.338, 0.107, 12.959], [10.202, 1.299, 17.304], [4.572, 1.656, 12.464], [7.05, 7.627, 14.538], [5.456, 6.027, 13.311], [4.821, 1.251, 19.334], [1.106, 9.032, 14.688], [3.949, 4.449, 12.404]]}, "structure_after_r2SCAN": {"cell_angstrom": [10.5, 10.5, 28.0], "elements": "Si O Si O O O O O O Si O O O O Si Si O Si O Si O O O O Si O Si Si O O Si O O Si Si Si O O O Si O Si O O O Si Si Si Si O O O O O O O O O O O Si Si O O Si O O Si O O O O O O O Hf Hf O O Hf O O O Hf O O Hf O Hf O O Hf O Hf O O Hf Hf O O Hf O O Hf O O O O Hf Hf Hf O O O O O Hf O Hf O O O O O O O O Hf Hf O O O Hf Hf Hf O O O O O O Hf Hf O Na O Na O In In Na O Na Na O O O Na", "tags": "00010100001101010001111001111001111101100101001000011001000111011110001111212111112121212121211111221211212122221112212222211211122122121222122211111111111111", "positions_angstrom": [[9.522, 5.212, 6.272], [1.116, 10.161, 7.483], [8.882, 2.516, 6.265], [2.321, 9.366, 11.218], [2.77, 6.05, 5.44], [8.239, 2.939, 12.286], [8.828, 3.955, 5.488], [6.67, 3.954, 8.838], [2.35, 8.626, 5.558], [1.227, 9.735, 5.893], [8.849, 7.94, 13.067], [0.723, 7.294, 12.204], [7.623, 1.512, 5.998], [4.315, 8.454, 9.731], [9.323, 7.994, 6.212], [3.373, 4.44, 9.01], [2.025, 3.406, 5.177], [4.542, 7.228, 8.723], [2.175, 1.933, 7.228], [3.553, 9.806, 10.223], [8.53, 1.124, 10.423], [0.902, 1.776, 9.505], [2.507, 2.078, 11.659], [5.944, 7.46, 7.904], [6.15, 8.318, 6.524], [4.765, 10.489, 11.051], [9.601, 6.974, 12.066], [10.206, 7.935, 9.324], [3.002, 0.265, 9.081], [8.635, 5.38, 7.64], [1.447, 2.0, 5.771], [7.15, 9.422, 10.284], [6.2, 2.288, 10.744], [6.153, 9.738, 11.536], [9.309, 3.993, 11.595], [1.503, 2.793, 10.69], [1.71, 0.561, 5.05], [4.254, 3.124, 9.282], [5.666, 8.417, 12.311], [3.375, 7.465, 6.008], [9.518, 6.581, 5.43], [7.496, 1.716, 11.536], [7.717, 8.217, 6.104], [4.275, 5.766, 9.376], [3.365, 7.484, 7.633], [2.111, 4.739, 6.154], [1.884, 7.77, 11.217], [8.258, 4.146, 8.615], [6.875, 0.624, 7.164], [3.033, 4.495, 7.449], [9.944, 7.774, 7.718], [6.886, 0.455, 12.383], [0.236, 3.264, 11.594], [5.924, 9.937, 6.617], [8.842, 2.826, 7.863], [9.826, 9.489, 9.687], [4.935, 7.755, 5.553], [0.576, 4.932, 6.652], [10.242, 9.147, 5.524], [1.275, 7.595, 9.691], [8.399, 10.233, 9.596], [5.78, 2.69, 9.242], [5.98, 1.523, 8.157], [9.323, 7.11, 10.418], [4.342, 7.548, 12.877], [8.913, 4.267, 10.057], [9.337, 5.388, 12.373], [1.67, 0.915, 8.38], [10.326, 1.927, 5.894], [8.086, 10.448, 8.01], [2.096, 4.199, 9.988], [3.249, 7.014, 11.712], [7.641, 4.386, 18.353], [7.792, 1.941, 18.85], [0.78, 5.449, 22.52], [0.823, 0.74, 17.295], [7.785, 6.894, 20.99], [0.663, 7.109, 15.314], [4.422, 9.576, 18.327], [9.516, 8.598, 18.369], [0.823, 4.408, 18.562], [0.778, 1.933, 18.901], [6.028, 3.058, 20.514], [9.47, 3.334, 18.353], [0.774, 3.005, 22.458], [3.557, 8.561, 13.843], [2.529, 4.301, 22.097], [0.874, 9.744, 18.746], [6.03, 4.308, 22.101], [9.957, 9.795, 16.699], [4.283, 10.7, 22.517], [2.56, 3.276, 18.405], [9.527, 8.301, 20.499], [2.644, 8.672, 18.417], [9.586, 4.879, 16.854], [7.826, 9.779, 15.142], [6.073, 8.488, 18.476], [9.44, 8.654, 15.011], [6.033, 11.028, 20.704], [7.786, 10.706, 22.515], [6.005, 3.052, 18.32], [2.533, 5.772, 20.705], [7.687, 9.656, 18.203], [4.293, 5.894, 17.304], [9.53, 11.027, 20.693], [2.805, 7.36, 16.796], [2.528, 3.051, 20.509], [9.046, 7.487, 16.693], [4.283, 1.642, 20.995], [9.533, 9.555, 22.083], [0.781, 1.639, 20.982], [9.522, 3.055, 20.503], [2.322, 2.049, 16.796], [5.951, 7.233, 16.882], [7.809, 7.137, 18.856], [7.781, 3.013, 22.466], [4.283, 6.89, 20.993], [4.308, 4.438, 18.637], [2.534, 9.553, 22.087], [6.043, 8.306, 20.508], [2.537, 8.299, 20.504], [2.535, 11.024, 20.696], [4.277, 5.452, 22.525], [6.128, 1.852, 16.69], [4.254, 7.124, 18.918], [0.783, 8.258, 22.452], [5.727, 4.616, 16.521], [0.835, 5.857, 17.066], [7.742, 5.905, 17.003], [7.793, 8.262, 22.465], [6.032, 5.779, 20.711], [2.598, 4.805, 16.722], [7.781, 1.646, 20.988], [0.782, 6.886, 20.986], [2.054, 8.515, 15.177], [4.276, 3.008, 22.47], [7.64, 5.897, 14.965], [4.288, 8.259, 22.463], [7.782, 5.456, 22.522], [9.532, 5.773, 20.701], [2.316, 9.866, 16.602], [6.038, 9.556, 22.093], [9.528, 4.302, 22.093], [0.784, 10.7, 22.508], [4.203, 0.701, 16.971], [4.974, 3.377, 13.617], [3.889, 3.116, 15.546], [0.713, 7.177, 18.605], [6.213, 4.664, 14.397], [7.86, 0.702, 16.753], [1.122, 0.472, 12.652], [9.628, 1.929, 16.85], [4.511, 1.712, 12.445], [6.5, 7.935, 14.698], [4.903, 6.264, 13.592], [4.257, 1.965, 18.864], [0.623, 9.589, 14.279], [3.527, 4.637, 12.489]]}, "run_times": ["melt and quench of 2 cells with the learned potential PET-MAD, 64 runs (158 atoms): 2,750 to 7,012 s each on 4 vCPUs (AMD EPYC, Intel Xeon).", "r²SCAN relaxation, 126 runs (158 atoms): 117 to 786 s each on 16 vCPUs (AMD EPYC, Intel Xeon).", "HSE06 single point, 4 runs (158 atoms): 365 to 646 s each on 16 vCPUs (AMD EPYC)."]}